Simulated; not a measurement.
{"formula": "SrO", "space_group": "Fm-3m", "property": "point defect", "of": {"defect": "Fe on Sr's site"}, "method": {"name": "HSE06 supercell at one k-point, with the atoms held where r²SCAN left them after a search in PBEsol, and corrected for its size", "program": "VASP 6.6.1, with our DFT code for the band gap and the permittivities, and pydefect 0.10.1 for the correction", "known_error": "Twelve levels of V to Ni in five semiconductors, none an oxide or halide, lay 0.2 eV too near the valence band on average and up to 0.75."}, "notes": ["VASP then ran HSE06 on six of the defect's structures and on the perfect cell, with the atoms held. Those are the states that were stable in r²SCAN or might become so, and the hybrid hasn't tested any other charge. The valence-band top is the perfect cell's highest level, moved by r²SCAN's step from its k-point to the true top, and the gap of 4.8 eV is HSE06's by our DFT code.", "Where Fe has a partly filled d or f shell, its levels are less sure, since its structures and spins are r²SCAN's, and a hybrid too can misplace such a shell.", "An electron that might trap itself beside it wasn't sought. Places off the site weren't searched at a charge of 0, and so small an ion may lie lower at one. Only the nearest neighbours are listed, so longer bonds may be left out.", "The remaining notes are on the crystal's structure and ground state.", "The gap in r²SCAN is typically 20 to 30% too narrow, by our tests."], "caution": "Some of these results are doubtful; see the notes after them.", "values": {"host_band_gap_eV": 4.8, "stable_charges": [2, 1, 0, -1], "transition_levels": [{"charges": "+2/+1", "above_valence_band_eV": 0.54, "below_conduction_band_eV": 4.26}, {"charges": "+1/0", "above_valence_band_eV": 2.04, "below_conduction_band_eV": 2.76}, {"charges": "0/-1", "above_valence_band_eV": 4.54, "below_conduction_band_eV": 0.26}]}, "structure": {"cell": {"a": 5.16}, "sites": [["Sr", "4a", 0, 0, 0], ["O", "4b", 0.5, 0.5, 0.5]], "relaxed_in": "r²SCAN", "starting_structure": "a measured one from the Crystallography Open Database"}, "ground_state": {"method": "r²SCAN", "program": "our DFT code", "energy_above_hull_meV_per_atom": 0, "magnetic_order": "none"}, "notes_on_the_results": {"notes": ["Charges from +4 to −2 were calculated, in a supercell of 54 atoms whose images lie 10.9 Å apart. There, at one mean-value k-point, away from Γ, VASP relaxed 34 defect structures with PBEsol, and then, with r²SCAN, the best at each charge that the defect held. A relaxation stops, often at its first step in the second functional, once it is predicted to gain under 4 meV more in the first or 8 meV in the second, and that gain is counted. One that runs out of steps may have up to 50 meV left. The size correction (after Kumagai and Oba) uses a static permittivity of 17.0.", "As the Fermi level rises through the gap, the defect's charge goes from +2 to +1, then 0, then −1. (+2/+1) lies 0.54 eV above the valence-band top and 4.26 eV below the conduction-band bottom. (+1/0) lies 2.04 eV above the valence-band top and 2.76 eV below the conduction-band bottom. (0/−1) lies 4.54 eV above the valence-band top and 0.26 eV below the conduction-band bottom.", "Counting from the valence-band top, the study from r²SCAN's energies, in the same gap, has (+3/+2) at 0.09 eV; (+2/+1) at 1.10 eV; (+1/0) at 2.35 eV; (0/−1) at 4.33 eV.", "At a charge of 0, with four unpaired electrons and 93% of the atoms' spin on one Fe, it has 3 O at 1.95 Å, where Sr had 6 O at 2.58 Å, and lies 0.9 Å off the site. At a charge of −1, with three unpaired electrons and 97% of the atoms' spin on one Fe, it has 3 O at 2.10 to 2.14 Å, where Sr had 6 O at 2.58 Å, and lies 0.9 Å off the site. At a charge of +1, with five unpaired electrons and 85% of the atoms' spin on one Fe, it has 3 O at 1.90 Å, where Sr had 6 O at 2.58 Å, and lies 0.5 Å off the site. At a charge of +2, with four unpaired electrons and 90% of the atoms' spin on one Fe, it has 4 O at 1.83 to 1.88 Å, where Sr had 6 O at 2.58 Å, and lies 0.5 Å off the site, and 2 O atoms have moved 0.8 Å towards the defect's site.", "HSE06 often makes so wide a gap too narrow, by a few tenths of an eV or, in the widest, by over 2 eV, so levels may lie further from one edge or both than is given, and one just inside the true gap may be missed.", "The remaining notes are on the crystal's structure and ground state.", "Learned potentials relaxed some other structures of this formula and put them higher, and DFT didn't calculate them, so one may still be lower."]}, "run_times": {"this_property": ["Our DFT code, r²SCAN single point (2 atoms, 7×7×7 k-mesh): 2 s on 4 vCPUs (AMD EPYC).", "Our DFT code, HSE06 single point with band energies (2 atoms, 5×5×5 k-mesh, bands at 2 k-points): 4 s on 16 vCPUs (AMD EPYC).", "Our DFT code, r²SCAN single point with band energies (2 atoms, 8×8×8 k-mesh, bands at 4 k-points): 2 s on 4 vCPUs (AMD EPYC).", "Our DFT code, r²SCAN DFPT Γ-point phonons, permittivity and Born charges with their ground state (2 atoms, 7×7×7 k-mesh, 7×7×7 k-mesh for the density and further k-points of its own for the field's response): 7 s on 4 vCPUs (AMD EPYC).", "pydefect, finite-size charge corrections, 42 runs: 2 to 3 s each on 4 vCPUs, summing to 93 s.", "Its runs, timed or not, include those on the perfect crystal, and the semilocal search for the defect's structures."]}}